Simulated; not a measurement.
{"formula": "Ti2TaRh3", "space_group": "P2/m", "property": "relaxed structure and formation energy", "method": {"name": "r²SCAN", "program": "dft", "known_error": "On alloys and other crystals with few anions or none in our tests, it missed measured formation enthalpies by 0.05 eV per atom and volumes by 1.5% on average. Its competing phases and elements may have used any of our builds. Put on one zero, their energies agreed within 0.13 meV per atom in nine of ten, but about one magnetic run in fifty ended in another state."}, "notes": ["A learned potential took the relaxation's first steps, and DFT finished it. No distortion of lower symmetry was looked for, except any that an order of spins or orbitals brings, so the crystal may be unstable against one.", "The values with spin–orbit coupling rest on a further run, with no atom moved and the spins started along c. All the others leave it out.", "The hull is built from a list of measured and predicted phases of these elements, in the same method. Most of those were relaxed by a learned potential and then loosely by DFT, which in a few left the potential's cell as it was.", "In our tests the cohesive energies of 22 transition metals missed by 0.4 eV per atom on average, and a compound carries its elements' errors in proportion.", "The states at the Fermi level are averaged over about 0.1 eV.", "A label such as Rh1 counts that element's sites, in the structure's order.", "The formation energy is relative to ω-Ti (lower in r²SCAN than its usual form), bcc Ta and fcc Rh.", "Our list of phases has no other structure of this formula, so none was compared."], "caution": "Some of these results are doubtful; see the notes after them.", "values": {"formation_energy_eV_per_atom": -0.681, "energy_above_hull_meV_per_atom": 56, "cohesive_energy_eV_per_atom": 6.29, "band_gap_eV": 0.0, "states_at_fermi_level_per_eV_per_atom": 0.87, "unenhanced_sommerfeld_coefficient_mJ_per_K2_per_mol_of_atoms": 2.05, "density_g_per_cm3": 10.78, "volume_Å3_per_atom": 15.03, "magnetic_order": "antiferromagnetic", "kind_of_order_is_decided_in_this_method": true, "net_moment_μB_per_formula_unit": 0.0, "formation_energy_with_spin_orbit_eV_per_atom": -0.681, "band_gap_with_spin_orbit_eV": 0.0, "states_at_fermi_level_with_spin_orbit_per_eV_per_atom": 0.87, "dimensions_of_bonding": 3, "is_polar": false, "nearest_neighbours_Å": {"Ti–Rh": 2.62, "Ta–Rh": 2.73}, "neighbours": {"Ti": "8 Rh at 2.62 to 2.76 Å, 1 Ta at 2.79 Å and 4 Ti (2 at 2.93, 1 at 3.19 and 1 at 3.34 Å)", "Ta": "8 Rh (4 at 2.73 and 4 at 2.82 Å), 2 Ti at 2.79 Å and 2 Ta at 2.93 Å [cuboctahedron]", "Rh1": "4 Ti at 2.69 Å, 4 Ta at 2.73 Å and 4 Rh (2 at 2.89 and 2 at 2.93 Å) [cuboctahedron]", "Rh2": "6 Ti (2 at 2.62, 2 at 2.70 and 2 at 2.76 Å), 2 Ta at 2.82 Å and 5 Rh at 2.89 to 3.08 Å"}, "lowest_mixture_of_other_formulas": [{"formula": "Ti9Rh11", "space_group": "I4/m", "share_of_atoms": 0.741, "formation_energy_eV_per_atom": -0.842, "structure_is_from": "our own calculations"}, {"formula": "Ta3Rh", "space_group": "Pm-3n", "share_of_atoms": 0.193, "formation_energy_eV_per_atom": -0.364, "structure_is_by_analogy": true}, {"formula": "TaRh2", "space_group": "I4_1/amd", "share_of_atoms": 0.067, "formation_energy_eV_per_atom": -0.633, "structure_is_from": "our own calculations"}], "energy_above_that_mixture_meV_per_atom": 56}, "structure": {"cell": {"a": 4.597, "b": 2.931, "c": 6.779, "beta": 99.05}, "sites": [["Ti", "2m", 0.302, 0, 0.6733], ["Ta", "1a", 0, 0, 0], ["Rh", "1e", 0.5, 0.5, 0], ["Rh", "2n", 0.2116, 0.5, 0.3492]], "relaxed_in": "r²SCAN", "before_relaxation": {"source": "a calculated one from the Alexandria database", "space_group": "Cmmm", "cell": {"a": 4.621, "b": 13.839, "c": 2.895}, "sites": [["Ti", "4i", 0, 0.3365, 0], ["Ta", "2a", 0, 0, 0], ["Rh", "2c", 0.5, 0, 0.5], ["Rh", "4j", 0, 0.1754, 0.5]]}}, "notes_on_the_results": {"notes": ["The crystal's relaxation began in space group Cmmm with 6 atoms in the primitive cell, and didn't keep that symmetry.", "Only some starts reach its moments, and DFT often gives such a metal moments that the real one lacks, so this one's may not be real."]}, "run_times": {"relaxation_and_ground_state": ["The learned potential PET-MAD, first guess at the structure, which DFT may not use (6 atoms): 12 s on 4 vCPUs (Intel Xeon).", "r²SCAN single point, 24 runs: from 8 s (6 atoms, 96 k-points, spin-polarised) to 42 s (6 atoms, 336 k-points, spin-polarised, light settings) on 4 vCPUs (Intel Xeon), summing to 8.0 min.", "r²SCAN single point, 6 runs (12 atoms): from 6 s (192 k-points, spin-polarised, light settings) to 60 s (480 k-points, spin-polarised) on 16 vCPUs, summing to 1.9 min.", "r²SCAN relaxation, 6 runs: from 7 s (6 atoms, 432 k-points, spin-polarised, 7 steps) to 6.0 min (12 atoms, 480 k-points, spin-polarised, 21 steps) on 16 vCPUs, summing to 7.0 min.", "r²SCAN single point with band energies (12 atoms, 480 k-points, bands at 358 k-points, spin-polarised): 2.3 min on 16 vCPUs (AMD EPYC).", "r²SCAN single point with density of states (12 atoms, 120 k-points, 960-point k-mesh for the density of states, spin-polarised): 67 s on 16 vCPUs (AMD EPYC).", "r²SCAN+SOC single point with density of states (12 atoms, 120 k-points, 960-point k-mesh for the density of states): 2.2 min on 16 vCPUs (Intel Xeon).", "Together these used 4.4 vCPU-hours."]}}